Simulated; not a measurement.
{"formula": "Na3Np4O12", "space_group": "R-3", "property": "relaxed structure and formation energy", "method": {"name": "r²SCAN+U (U = 1 eV on Np)", "program": "dft", "known_error": "On 18 oxides and halides of Np and Pu in our tests, each left out of the fit of its elements' energies, it missed measured formation enthalpies by 0.04 eV per atom on average, but, partly against estimated enthalpies, it put some halides 0.05 to 0.27 too low."}, "notes": ["A learned potential took the relaxation's first steps, and DFT finished it. No distortion of lower symmetry was looked for, except any that an order of spins or orbitals brings, so the crystal may be unstable against one.", "The values with spin–orbit coupling rest on a further run, with no atom moved and the spins started along c. All the others leave it out.", "The hull is built from a list of measured and predicted phases of these elements, in the same method. Most of those were relaxed by a learned potential and then loosely by DFT, which in a few left the potential's cell as it was.", "The energies of the metals with a U, and of O₂, F₂ and Cl₂, each have a shift that is fitted to measured formation enthalpies.", "A label such as Np1 counts that element's sites, in the structure's order.", "The formation energy is relative to bcc Na, Np's fitted energy and O₂'s fitted energy.", "Our list of phases has no other structure of this formula, so none was compared.", "The moments on neptunium are the spins alone, without the orbital moment, which opposes the spin and is usually as large or larger. The real moments on neptunium, and their order, may be quite different, or they may vanish.", "Neptunium has no stable isotope, so this crystal is radioactive.", "Its gap is called direct or indirect in the zone of the magnetic cell, which is 4 times as large as the crystal's primitive cell and folds its bands.", "The formation energy isn't corrected for spin–orbit coupling.", "In our tests on NpO₂ and PuO₂, the gap in r²SCAN+U was 0.9 to 1.4 eV too narrow (against the measured gaps in McCleskey et al., J. Appl. Phys. 113, 013515, 2013).", "With spin–orbit coupling a gap in r²SCAN+U is usually too narrow, so it needn't be nearer the real one than the gap without.", "r²SCAN+U can choose the wrong magnetic order, or give one to a crystal that really has none.", "With a U, an order of the f orbitals can distort a crystal far more than it really does."], "caution": "Some of these results are doubtful; see the notes after them.", "structure": {"cell": {"a": 11.71, "c": 7.131}, "sites": [["Na", "9d", 0.5, 0, 0.5], ["Np", "3a", 0, 0, 0], ["Np", "9e", 0.5, 0, 0], ["O", "18f", 0.0324, 0.1605, 0.1619], ["O", "18f", 0.0445, 0.2792, 0.5458]], "relaxed_in": "r²SCAN+U (U = 1 eV on Np)", "before_relaxation": {"source": "a calculated one from the Alexandria database", "space_group": "Im-3", "cell": {"a": 8.28}, "sites": [["Na", "6b", 0, 0.5, 0.5], ["Np", "8c", 0.25, 0.25, 0.25], ["O", "24g", 0, 0.2116, 0.2928]]}}, "values": {"formation_energy_eV_per_atom": -2.896, "energy_above_hull_meV_per_atom": 58, "band_gap_eV": 1.9, "gap_is_direct": true, "least_direct_gap_eV": 1.9, "density_g_per_cm3": 7.11, "volume_Å3_per_atom": 14.86, "magnetic_order": "antiferromagnetic", "kind_of_order_is_decided_in_this_method": true, "net_moment_μB_per_formula_unit": 0.0, "band_gap_with_spin_orbit_eV": 1.63, "dimensions_of_bonding": 3, "is_polar": false, "nearest_neighbours_Å": {"Np–O": 1.96, "Na–O": 2.37}, "neighbours": {"Na": "8 O (4 at 2.37 to 2.40 and 4 at 2.90 to 2.98 Å) [4 more O at 3.45 to 3.49 Å]", "Np1": "6 O at 2.07 Å [NpO₆ octahedron]", "Np2": "6 O (2 at 1.96, 2 at 2.21 and 2 at 2.31 Å, the nearest two 180° apart) [NpO₆ octahedron, uneven bonds, angles 86 to 94°]", "O1": "2 Np at 2.07 and 2.21 Å and 2 Na at 2.37 and 2.98 Å", "O2": "2 Np at 1.96 and 2.31 Å and 2 Na at 2.40 and 2.90 Å"}, "shortest_distances_of_other_pairs_Å": {"Na–Np": 3.57}, "lowest_mixture_of_other_formulas": [{"formula": "Na2Np2O7", "space_group": "C2/m", "share_of_atoms": 0.579, "formation_energy_eV_per_atom": -2.768, "structure_is_by_analogy": true}, {"formula": "NpO2", "space_group": "Fm-3m", "share_of_atoms": 0.237, "formation_energy_eV_per_atom": -3.662, "structure_is_from": "the Materials Project"}, {"formula": "Na2NpO4", "space_group": "Pbam", "share_of_atoms": 0.184, "formation_energy_eV_per_atom": -2.627, "structure_is_by_analogy": true}], "energy_above_that_mixture_meV_per_atom": 58}, "notes_on_the_results": {"notes": ["The crystal's relaxation began in space group Im-3 with 19 atoms in the primitive cell, and didn't keep that symmetry.", "Through its 8 O, Na shares edges with 4 Na and 8 Np. Through its 6 O, each Np shares edges with 6 Na, and corners with 6 Np (Np–O–Np 150 to 151°).", "Occupations of the f shells' natural orbitals, out of 1 for each spin, with U = 1 eV on Np: Np2, majority 0.99 × 2, 0.43, 0.22, 0.17, 0.08, 0.07 and minority 0.29, 0.16, 0.13, 0.08, 0.07, 0.04, 0.00; Np1, majority 1.00, 0.37, 0.35 × 2, 0.14 × 2, 0.13 and minority 0.26, 0.25 × 2, 0.13 × 2, 0.12, 0.00. These 5f orbitals are found without spin–orbit coupling, which would mix them, so the real states are combinations of them.", "The electrons with a U may settle in several states, and this is the lowest that a search found in this cell. The orbitals with a U have less symmetry than the starting structure, and the atoms were free to follow.", "Its band edges weren't searched for again with spin–orbit coupling, so its gap with that may be too wide."]}, "run_times": {"relaxation_and_ground_state": ["The learned potential PET-OMat, first guess at the structure, which DFT may not use (19 atoms): 8 s on 4 vCPUs (Intel Xeon).", "r²SCAN+U single point, 18 runs (19 atoms): from 24 s (4×4×4 k-mesh, light settings) to 24 min (32 k-points, spin-polarised) on 4 vCPUs (Intel Xeon), summing to 68 min.", "r²SCAN+U single point, 54 runs: from 19 s (19 atoms, 36 k-points, spin-polarised, light settings) to 20 min (76 atoms, 9 k-points, spin-polarised, light settings) on 16 vCPUs, summing to 2.1 h.", "r²SCAN+U single point, 2 runs (76 atoms, spin-polarised): 37 min (16 k-points, light settings) and 41 min (50 k-points) on 32 vCPUs (Intel Xeon).", "r²SCAN+U search for the lowest filling of the orbitals, 2 runs (19 atoms, 2×2×2 k-mesh, spin-polarised, light settings): 3.6 to 6.2 min each on 4 vCPUs (Intel Xeon).", "r²SCAN+U search for the lowest filling of the orbitals (76 atoms, 4 k-points, spin-polarised, light settings): 19 min on 16 vCPUs (Intel Xeon).", "r²SCAN+U relaxation, 13 runs: from 50 s (19 atoms, 6×6×6 k-mesh, spin-polarised, 5 steps) to 4.0 h (76 atoms, 2×2×2 k-mesh, spin-polarised, 17 steps) on 16 vCPUs, summing to 11 h.", "r²SCAN+U relaxation, 2 runs (76 atoms, 50 k-points, spin-polarised): 52 min (2 steps) and 4.2 h (6 steps) on 32 vCPUs (Intel Xeon).", "r²SCAN+U relaxation, with its SCF unconverged, 6 runs: from 1.7 min (19 atoms, 48 k-points, 1 step) to 22 min (76 atoms, 50 k-points, spin-polarised) on 16 vCPUs, summing to 52 min.", "r²SCAN+U relaxation, with its SCF unconverged (76 atoms, 50 k-points, spin-polarised): 24 min on 32 vCPUs (Intel Xeon).", "r²SCAN+U single point, with its SCF unconverged, 2 runs (76 atoms, spin-polarised): 16 min (16 k-points, light settings) and 25 min (50 k-points) on 16 vCPUs (Intel Xeon).", "r²SCAN+U single point with band energies, 3 runs (76 atoms, spin-polarised): from 4.0 min (9 k-points, bands at 7 k-points) to 12 min (50 k-points, bands at 18 k-points) on 16 vCPUs (Intel Xeon), summing to 27 min.", "r²SCAN+U+SOC single point with band energies (76 atoms, 9 k-points, bands at 7 k-points): 30 min on 32 vCPUs (Intel Xeon).", "Together these used 480 vCPU-hours."]}}